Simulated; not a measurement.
{"formula": "LaIr2Ge2", "space_group": "P4/nmm", "property": "surface energy and work function", "of": {"face": "(1 0 0)", "termination": "LaIr2Ge2, with LaIr2Ge2 at 2.15 Å beneath it as cut"}, "method": {"name": "r²SCAN on a slab", "program": "dft", "known_error": "In our r²SCAN tests, work functions were 0.2 eV too low on average and up to 0.7 (37 faces of 16 crystals), and five elements' mean surface energies within 21% of measurement; compounds' are untested."}, "notes": ["The surface stress is rough: in our test on one face of a metal, it went from 0.8 to 1.9 N/m with the mesh and the thickness.", "The cut breaks 13.8 La–Ge (3.28 to 3.30 Å), 13.8 La–Ir (3.26 to 3.37 Å), 9.2 Ir–Ge (2.50 to 2.52 Å) and 4.6 Ir–Ir (3.04 Å) bonds per nm², for the two new faces together.", "The slab is bare and stoichiometric. A learned potential (PET-OMat) chose its cut and starting positions, from which r²SCAN relaxed it. A reconstruction may have been missed, and no other thickness was tried.", "The values leave out spin–orbit coupling."], "values": {"surface_energy_J_per_m2": 1.34, "work_function_eV": 4.02, "tensile_surface_stress_averaged_over_directions_N_per_m": 2.4, "outer_atoms_move_out_from_slab_middle_A": {"La": -0.14, "Ir": {"least": -0.38, "greatest": 0.1}, "Ge": {"least": 0.09, "greatest": 0.2}}}, "structure": {"origin_choice": 2, "cell": {"a": 4.293, "c": 10.15}, "sites": [["La", "2c", 0.25, 0.25, 0.2562], ["Ir", "2a", 0.75, 0.25, 0], ["Ir", "2c", 0.25, 0.25, 0.6266], ["Ge", "2b", 0.75, 0.25, 0.5], ["Ge", "2c", 0.25, 0.25, 0.8706]], "relaxed_in": "r²SCAN", "starting_structure": "a calculated one from the Materials Project", "slab": {"atoms": 30, "thickness_A": 12.9, "surface_cell": {"a": 4.29, "b": 10.15, "gamma": 90.0}}}, "ground_state": {"method": "r²SCAN", "program": "dft", "energy_above_hull_meV_per_atom": 0, "magnetic_order": "none"}, "run_times": {"this_property": ["The learned potential PET-OMat, first guess at the structure, which DFT may not use (10 atoms): 7 s on 4 vCPUs (Intel Xeon).", "The learned potential PET-OMat, screening and relaxations of candidate slabs, 4 runs (at most 112 atoms): from 38 s (1 face) to 3.8 min (13 faces) on 16 vCPUs, summing to 6.2 min.", "r²SCAN relaxation in a fixed cell, 6 runs (cell with vacuum): from 26 s (20 atoms, 81 k-points, 6 steps) to 2.8 min (60 atoms, 20 k-points, 6 steps) on 16 vCPUs (AMD EPYC), summing to 7.4 min.", "r²SCAN single point, 11 runs: from 10 s (10 atoms, 1,183 k-points) to 2.8 min (60 atoms, 35 k-points, cell with vacuum) on 16 vCPUs (AMD EPYC), summing to 8.0 min.", "Together these used 5.8 vCPU-hours.", "These runs were for 6 cuts of its faces together."]}}